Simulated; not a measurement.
{"property": "XPS core-level shifts at a defect", "host": "monoclinic HfO₂", "formula": "HfO2", "space_group": "P2_1/c", "defect": "Ca on a site of Hf next to Nb on a site of Hf", "symbol": "Ca_Hf–Nb_Hf(-1)", "charge": -1, "series": ["Core-level shifts of Ca in monoclinic HfO₂", "Core-level shifts of Nb in monoclinic HfO₂", "Core-level shifts of the host's atoms around a guest on a site of Hf next to Nb on a site of Hf in monoclinic HfO₂"], "method": "Every value is calculated by DFT, and not measured, in the plane-wave PAW program VASP 6.6.1. The cell has 144 sites, on a lattice from r²SCAN in our DFT code, with one mean-value k-point, a cutoff of 410 eV and the PAW files Ca_sv, Hf_sv_GW, Nb_sv and O. The start is the lowest state of this charge in an earlier search of many sites, shapes and spins, in r²SCAN and HSE06. Its relaxation is in the meta-GGA r²SCAN, as a closed shell. That state's bonds, charges and core levels are used to choose at most three atoms, within 5.5 Å of the defect. On that structure, r²SCAN, the screened hybrid HSE06 and the GGA PBEsol give each one's binding energy as the difference of two total energies (ΔSCF), without and with a whole core hole. Its electron leaves the cell, the valence electrons relax, and the atoms and the other core electrons are held. The hole has no spin, and there is no spin–orbit coupling. Such an energy holds a constant of the PAW file, so only its shift is given, from a reference in the same supercell. Our own code aligns each cell with the perfect one by its far atoms' core levels, and takes out the potential of a charged defect's images, as Kumagai and Oba's point charges (Phys. Rev. B 89, 195205) in the crystal's calculated static permittivity. Bader charges are from critic2, with the smooth valence density summed in the whole density's basins, so they can differ from all-electron ones. The warm-ups start from neutral atoms' density, which in a charged cell draws a harmless warning from VASP's mixer (BRMIX).", "definitions": "A positive shift is to a higher binding energy. It's that between two peaks of one sample, with one Fermi level, in the limit of few defects. A defect that moves the Fermi level also moves all the peaks together, which isn't counted. A charged defect's own potential is counted, with no screening by free carriers or by a nearby defect of the other sign. The initial-state part is from the Kohn–Sham core level in the ground state, and the screening part is the rest, which is negative where the electrons screen the hole better than at the reference. The final state is the one that an SCF with a closed shell reached, and there are no satellites, widths or intensities. Few atoms lie beside a dilute defect, so a shift doesn't show that its peak could be seen. A small v is a vacancy.", "lab_check": "This method missed its lab check, whose mark was a mean miss of 25%. On 36 shifts of a host's atom with one or two known bonds changed, r²SCAN's mean miss was 0.63 eV, or 56% of the measured shifts' mean size (59% in HSE06 and 52% in PBEsol). Of the 34 that were measured at 0.3 eV or more, it gave 33 the right sign and 1 almost no shift, but it gave the smaller shift of Si–H in silicon the wrong sign. All are lines of O, C, Si, Ge or As, so no metal's line was checked, and none was measured at a lone defect in a bulk crystal. They are of the same bond at a surface, at an interface or in a film, where its strain, screening and charge differ. Our shift was too large in 13 of the 14 where our defect was charged (mostly O–H), and too small in 15 of the 22 where it was neutral. On 6 shifts between two forms of a guest, mostly in heavily doped or implanted samples, r²SCAN's mean miss was 2.55 eV (89%), with every sign right. Most of that miss is from two shifts in SiO₂ between forms of opposite charge, which it made about 2.5 times too large.", "known_error": "In our tests in r²SCAN, a cell about twice as large moved 35 shifts at 16 charged defects by a mean 0.02 eV (1.5% of their mean size) and at most 0.08, and 12 shifts at 6 neutral ones by a mean 0.04 eV (6%) and at most 0.15, at a deep defect in silicon. A cutoff of 600 eV with harder PAW files for the light elements moved 20 shifts by a mean 0.01 eV (0.7%). Like atoms' core levels in the perfect cells differ by up to 0.04 eV, and mostly by under 0.01, so a shift of under 0.1 eV means little. Searching 61 defects again, with three times the random moves, found a lower state at 7 of their 183 stable charges (4%).", "lines": [{"line": "Ca 2p", "atom": "Ca1", "which": "the defect's own Ca", "neighbours_in_r²SCAN": "7 O at 2.20 to 2.39 Å", "Bader_charge_in_r²SCAN_e": 1.57, "against": "the line of Ca_Hf(-2) in the same crystal", "shift_eV": {"r²SCAN": 0.37, "HSE06": 0.39, "PBEsol": 0.36}, "agreement_between_methods": "The three methods agree on the sign. They span 0.03 eV, or 8% of their mean size.", "parts_in_r²SCAN_eV": {"initial_state": 0.38, "screening": -0.01}, "alignment_and_images_included_in_r²SCAN_eV": 0.2, "reference_sites_in_r²SCAN": [{"neighbours": "7 O at 2.20 to 2.40 Å", "Bader_charge_e": 1.56}]}, {"line": "Nb 3d", "atom": "Nb2", "which": "the defect's own Nb", "neighbours_in_r²SCAN": "7 O at 1.87 to 2.28 Å", "Bader_charge_in_r²SCAN_e": 2.81, "against": "the line of Nb_Hf(+1) in the same crystal", "shift_eV": {"r²SCAN": -0.61, "HSE06": -0.63, "PBEsol": -0.59}, "agreement_between_methods": "The three methods agree on the sign. They span 0.04 eV, or 7% of their mean size.", "parts_in_r²SCAN_eV": {"initial_state": -0.66, "screening": 0.05}, "alignment_and_images_included_in_r²SCAN_eV": -0.42, "reference_sites_in_r²SCAN": [{"neighbours": "7 O at 1.93 to 2.24 Å", "Bader_charge_e": 2.83}]}, {"line": "O 1s", "atom": "O3", "which": "the O whose bonds the defect changes most, or one of several such, which is on or near a site of its own, 1.9 Å from the nearest part of the defect", "neighbours_in_r²SCAN": "1 Nb at 1.87 Å, 1 Hf at 2.10 Å and 1 Ca at 2.38 Å", "Bader_charge_in_r²SCAN_e": -1.19, "against": "the line of O on the same kind of site in the perfect crystal", "shift_eV": {"r²SCAN": -0.06, "HSE06": -0.06, "PBEsol": -0.07}, "shift_from_the_mean_line_of_all_its_sites_eV": {"r²SCAN": -0.3, "HSE06": -0.32, "PBEsol": -0.31}, "agreement_between_methods": "The three methods agree that it's within 0.1 eV of zero. They span 0.01 eV.", "parts_in_r²SCAN_eV": {"initial_state": 0.27, "screening": -0.33}, "alignment_and_images_included_in_r²SCAN_eV": -0.23, "reference_sites_in_r²SCAN": [{"share": 0.5, "neighbours": "4 Hf at 2.14 to 2.25 Å", "Bader_charge_e": -1.35, "shift_from_the_mean_eV": 0.24}, {"is_this_atom's": true, "share": 0.5, "neighbours": "3 Hf at 2.04 to 2.14 Å", "Bader_charge_e": -1.29, "shift_from_the_mean_eV": -0.24}]}], "structure_in_r²SCAN": {"shape": "One Ca lies on a 7-fold site of Hf, with 7 O at 2.20 to 2.39 Å. One Nb lies on a 7-fold site of Hf, with 7 O at 1.87 to 2.28 Å. Those two atoms are 3.28 Å apart.", "largest_force_eV_per_Å": 0.03, "triplet_above_the_closed_shell_at_this_structure_and_k_point_eV": 3.83, "nearest_and_most_shifted_atoms": {"columns": "atom, x, y and z (Å from the defect's middle), Bader charge (e), and initial-state shift (eV; Ca 2p, Hf 4f, Nb 3d and O 1s) from its own site in the perfect crystal, or for one of the defect's own atoms from its reference", "rows": ["Ca1 -1.200 0.205 -1.099 +1.57 +0.38", "Nb2 1.201 -0.204 1.099 +2.81 -0.66", "O3 -0.315 0.894 1.002 -1.19 +0.27", "O4 0.710 -0.831 -0.671 -1.22 -0.08", "O5 0.103 -1.656 1.792 -1.24 +0.43", "O6 1.926 1.263 2.480 -1.33 -0.02", "O7 -0.005 1.904 -1.816 -1.28 -0.88", "O8 2.365 -1.196 2.706 -1.33 +0.06", "O9 2.923 -1.277 0.171 -1.33 -0.25", "O10 -1.929 -1.315 -2.599 -1.34 -0.65", "O11 2.347 1.367 -0.087 -1.34 -0.18", "O12 -2.822 1.447 0.018 -1.35 -0.57", "O13 -2.368 -1.389 0.167 -1.34 -0.48", "O14 -2.415 1.372 -2.798 -1.35 -0.64", "Hf15 -3.417 -2.327 -1.518 +2.65 -0.24", "Hf16 0.842 -2.341 3.722 +2.64 -0.06", "Hf17 -0.753 2.415 -3.659 +2.64 -0.37", "Hf18 1.688 2.851 -1.531 +2.62 -0.42"]}, "references": {"Ca_Hf(-2)": "One Ca lies on a 7-fold site of Hf, with 7 O at 2.20 to 2.40 Å.", "Nb_Hf(+1)": "One Nb lies on a 7-fold site of Hf, with 7 O at 1.93 to 2.24 Å."}, "primitive_cell_Å": ["5.1136 0.0000 -0.0068", "0.0000 5.1816 0.0000", "-0.8647 0.0000 5.2237"], "supercell_matrix": [[-1, 2, -1], [1, 2, 1], [2, -1, -1]], "nearest_image_Å": 12.4}, "run_times": ["r²SCAN relaxation in VASP, with core levels and a triplet's single point, 3 runs (144 atoms): 676 to 982 s each on 16 vCPUs (AMD EPYC, Intel Xeon).", "r²SCAN relaxation of the perfect cell in VASP, with core levels and Bader charges (144 atoms): 341 s on 16 vCPUs (AMD EPYC).", "r²SCAN single point in VASP, and its Bader charges in critic2, 4 runs (144 atoms): 223 to 274 s each on 16 vCPUs (AMD EPYC, Intel Xeon).", "r²SCAN single points without a core hole and with each, in VASP, from a semilocal warm-up, 4 runs (144 atoms): 543 to 923 s each on 16 vCPUs (AMD EPYC, Intel Xeon).", "HSE06 single point without a core hole, in VASP, from a semilocal warm-up, 4 runs (144 atoms): 1,096 to 1,714 s each on 16 vCPUs (AMD EPYC, Intel Xeon).", "HSE06 single point with a core hole, in VASP, from a semilocal warm-up, 7 runs (144 atoms): 1,126 to 2,137 s each on 16 vCPUs (AMD EPYC, Intel Xeon).", "PBEsol single points without a core hole and with each, in VASP, from a semilocal warm-up, 4 runs (144 atoms): 357 to 923 s each on 16 vCPUs (AMD EPYC, Intel Xeon).", "PBEsol single point without a core hole, in VASP, from a semilocal warm-up (144 atoms): 222 s on 16 vCPUs (AMD EPYC)."]}